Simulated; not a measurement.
{"formula": "Ta6CrRu5", "space_group": "Cmmm", "property": "Mössbauer parameters", "of": {"nucleus": "99Ru"}, "method": {"name": "r²SCAN", "program": "dft", "known_error": "In our tests its isomer shifts missed 11 measured ones by 0.06 mm/s on average, of a range of 1.9."}, "notes": ["The parameters are for atoms at rest. Velocities are for the γ ray of 89.4 keV. The coupling is eQVzz, for the excited level's tabulated quadrupole moment Q of +231 mb (Stone, IAEA, INDC(NDS)-0833, 2021). A site's number counts its element's sites in the structure's order.", "The hyperfine field rests on the calculated magnetic order, leaves out its orbital and dipolar parts, which can be as large, and isn't given as a value. In our tests on two oxides, with parallel spins, it was 0.9 and 2.9 times the measured one.", "The isomer shift is against Ru metal, from the density at the nucleus by a straight line that is fitted to the measured shifts of 11 sites. Four of those are complex ions, which we calculated in salts of our own choice. We haven't compared this nucleus's calculated couplings with measured ones.", "Spin–orbit coupling is left out, which can move the gradients at and beside Ta. In our tests it moved some heavy elements' by next to nothing, and Bi's in Bi₂Se₃ by over half.", "The gradients are those of the magnetic state, whose order, uneven filling of the orbitals or slight distortion can give a site a gradient or an asymmetry that the structure's symmetry forbids.", "The remaining notes are on the crystal's structure and ground state.", "r²SCAN puts the magnetic metals Cr, Fe and Co too low in energy beside many of their compounds, so one that has been made can seem unstable, most of all where that element is among its competing phases."], "caution": "The crystal's structure or ground state is in some doubt; see the notes after the results.", "structure": {"cell": {"a": 4.412, "b": 13.267, "c": 6.358}, "sites": [["Ta", "4k", 0, 0, 0.2414], ["Ta", "8n", 0, 0.3377, 0.2459], ["Cr", "2b", 0.5, 0, 0], ["Ru", "2c", 0.5, 0, 0.5], ["Ru", "4i", 0, 0.1699, 0], ["Ru", "4j", 0, 0.1685, 0.5]], "relaxed_in": "r²SCAN", "starting_structure": "a calculated one from the Alexandria database"}, "values": {"sites": {"Ru1": {"isomer_shift_mm_per_s": 0.04, "quadrupole_coupling_mm_per_s": -0.37, "Vzz_1e21_V_per_m2": -4.83, "asymmetry": 0.28, "Vzz_axis": "along c", "contact_hyperfine_field_T": null}, "Ru2": {"isomer_shift_mm_per_s": 0.06, "quadrupole_coupling_mm_per_s": 0.24, "Vzz_1e21_V_per_m2": 3.16, "asymmetry": 0.18, "Vzz_axis": "along c", "contact_hyperfine_field_T": null}, "Ru3": {"isomer_shift_mm_per_s": -0.07, "quadrupole_coupling_mm_per_s": 0.06, "Vzz_1e21_V_per_m2": 0.82, "asymmetry": 0.57, "Vzz_axis": "along c", "contact_hyperfine_field_T": null}}, "mean_isomer_shift_mm_per_s": 0.0}, "ground_state": {"method": "r²SCAN", "program": "dft", "energy_above_hull_meV_per_atom": 52, "magnetic_order": "ferromagnetic", "kind_of_order_is_decided_in_this_method": false}, "notes_on_the_results": {"notes": ["At Ru1 the calculation gives a contact hyperfine field of +1.0 T, counted as positive along the crystal's net spin moment.", "At Ru2 the calculation gives a contact hyperfine field of +2.0 T, counted as positive along the crystal's net spin moment.", "At Ru3 the calculation gives a contact hyperfine field of +0.4 T, counted as positive along the crystal's net spin moment.", "By Löwdin's projections, Ru1's d orbitals hold 7.32 electrons, and dxy + dx²−y² − (dxz + dyz)/2 − dz² is 0.00, with z along the axis of Vzz; Ru2's d orbitals hold 7.31 electrons, and dxy + dx²−y² − (dxz + dyz)/2 − dz² is −0.03, with z along the axis of Vzz; Ru3's d orbitals hold 7.36 electrons, and dxy + dx²−y² − (dxz + dyz)/2 − dz² is −0.01, with z along the axis of Vzz. These counts move charge from anions to cations, so they compare only between sites with like neighbours, and to about 0.03 electron. A positive imbalance makes Vzz more positive, but uneven p orbitals, which aren't counted, often outweigh it.", "The remaining notes are on the crystal's structure and ground state.", "The magnetic order is undecided, since the lowest states are too close to rank with confidence. DFT often gives a metal weak moments that the real one lacks, so this one's may not be real."]}, "run_times": {"this_property": ["r²SCAN single point with electric field gradients, 2 runs (12 atoms, spin-polarised): 33 s (480 k-points) and 90 s (1,050 k-points) on 16 vCPUs (AMD EPYC).", "r²SCAN single point (12 atoms, 480 k-points, spin-polarised): 66 s on 16 vCPUs (AMD EPYC).", "Together these used 50 vCPU-minutes."]}}